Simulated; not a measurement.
{"formula": "Ca3Au2Zn", "space_group": "Pnma", "property": "Mössbauer parameters", "of": {"nucleus": "197Au"}, "method": {"name": "r²SCAN", "program": "dft", "known_error": "Those of linear gold(I) were 11 to 38% too small, and those of square-planar gold(III) up to 1.9 mm/s off, most of all where the measured one is near zero."}, "notes": ["Spin–orbit coupling is left out, which can move the gradients at and beside Au. In our tests it moved some heavy elements' by next to nothing, and Bi's in Bi₂Se₃ by over half.", "The line was fitted to shifts from −1.47 to +2.45 mm/s, so one outside that range may be further off."], "values": {"sites": {"Au1": {"isomer_shift_mm_per_s": null, "quadrupole_splitting_mm_per_s": -1.28, "Vzz_1e21_V_per_m2": -11.4, "asymmetry": 0.59, "Vzz_axis": "towards a neighbouring Zn"}, "Au2": {"isomer_shift_mm_per_s": null, "quadrupole_splitting_mm_per_s": 1.67, "Vzz_1e21_V_per_m2": 15.4, "asymmetry": 0.39, "Vzz_axis": "at 89° to its shortest bond (to Zn)"}}}, "structure": {"cell": {"a": 11.908, "b": 4.339, "c": 11.981}, "sites": [["Ca", "4c", 0.0513, 0.25, 0.1226], ["Ca", "4c", 0.2052, 0.25, 0.8056], ["Ca", "4c", 0.3757, 0.25, 0.0637], ["Au", "4c", 0.308, 0.25, 0.4948], ["Au", "4c", 0.4778, 0.25, 0.8151], ["Zn", "4c", 0.128, 0.25, 0.3697]], "relaxed_in": "r²SCAN", "starting_structure": "a calculated one from the Alexandria database"}, "ground_state": {"method": "r²SCAN", "program": "dft", "energy_above_hull_meV_per_atom": 19, "magnetic_order": "none"}, "notes_on_the_results": {"notes": ["The parameters are for atoms at rest. Velocities are for the γ ray of 77.3 keV. The splitting has the sign of eQVzz, for the ground level's tabulated quadrupole moment Q of +547 mb (Stone, IAEA, INDC(NDS)-0833, 2021). A site's number counts its element's sites in the structure's order.", "At Au1 the isomer shift comes out as +6.61 mm/s.", "At Au2 the isomer shift comes out as +6.43 mm/s.", "By Löwdin's projections in the DFT code, Au1's d orbitals hold 9.72 electrons, and dxy + dx²−y² − (dxz + dyz)/2 − dz² is +0.01, with z along the axis of Vzz; Au2's d orbitals hold 9.71 electrons, and dxy + dx²−y² − (dxz + dyz)/2 − dz² is −0.02, with z along the axis of Vzz. These counts move charge from anions to cations, so they compare only between sites with like neighbours, and to about 0.03 electron. A positive imbalance makes Vzz more positive, but uneven p orbitals, which aren't counted, often outweigh it.", "The isomer shift is against a source in Pt, from the density at the nucleus by a straight line that is fitted to the measured shifts of 12 sites. It misses those by nearly a fifth of their range, so the shift isn't given as a value."]}, "run_times": {"this_property": ["r²SCAN single point with electric field gradients (24 atoms, 320 k-points): 47 s on 16 vCPUs (Intel Xeon).", "r²SCAN single point with electric field gradients on a coarser k-mesh as a check (24 atoms, 144 k-points): 87 s on 4 vCPUs (Intel Xeon).", "r²SCAN single point (24 atoms, 144 k-points): 77 s on 16 vCPUs (Intel Xeon).", "Together these used 39 vCPU-minutes."]}}